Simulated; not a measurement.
{"material": "amorphous Sb₃₅Se₃₈Te₂₇", "nominal_atomic_percent": {"Sb": 35.0, "Se": 38.0, "Te": 27.0}, "how_its_cells_were_made": "A learned potential (a NEP) cooled 6 melts of about 101 atoms (starting temperature 1200 K) at 0.7 to 2.1 K/ps, under 0.3 GPa, and another, PET-MAD, annealed them. VASP, in r²SCAN+rVV10 without spin, then relaxed each glass's atoms and volume at 0 K. The melts were cooled under a load, which was chosen to bring six trial glasses near their measured densities. So fast a quench leaves more disorder than a real glass has, and the composition may really crystallise or unmix.", "remarks": ["Some of these results are doubtful; see the notes after them."], "cell": "Number 3 of 5. One cell's values scatter about the glass's.", "atoms_in_the_cell": {"Sb": 36, "Se": 39, "Te": 28}, "structure": {"method": "A learned potential's quench, last relaxed in r²SCAN+rVV10 by our DFT code.", "cubic_cell_side_angstrom": 15.042, "positions_angstrom": {"Sb": [[12.55, 6.11, 14.37], [4.76, 6.59, 10.44], [11.89, 7.07, 7.63], [11.87, 6.83, 3.61], [0.65, 14.41, 5.07], [1.03, 11.27, 8.81], [5.84, 11.55, 14.35], [1.38, 14.18, 13.82], [8.58, 7.07, 9.84], [5.5, 10.31, 5.05], [12.69, 9.77, 12.3], [14.79, 3.7, 6.88], [12.41, 2.96, 11.65], [1.04, 7.51, 11.83], [7.66, 8.88, 1.97], [1.12, 6.71, 3.3], [11.11, 11.51, 9.65], [14.35, 10.3, 0.84], [8.71, 4.12, 7.03], [14.49, 2.52, 0.09], [2.42, 15.0, 10.18], [0.99, 7.61, 8.04], [4.18, 13.95, 2.68], [3.38, 9.41, 1.05], [6.0, 0.34, 13.92], [11.9, 0.21, 9.36], [2.7, 2.97, 4.47], [5.63, 1.84, 7.48], [7.07, 4.19, 14.22], [7.2, 10.55, 8.56], [5.09, 6.42, 3.46], [6.58, 1.95, 3.56], [3.7, 3.15, 12.06], [10.63, 2.82, 0.64], [11.41, 13.86, 4.68], [9.55, 11.28, 13.68]], "Se": [[1.46, 10.7, 6.29], [10.42, 14.11, 1.62], [7.97, 2.14, 8.55], [5.46, 15.0, 4.84], [14.02, 6.41, 6.29], [9.2, 13.23, 8.9], [3.77, 13.9, 14.8], [9.07, 1.68, 4.04], [5.85, 7.18, 1.07], [10.33, 1.54, 10.95], [5.42, 10.91, 1.91], [12.52, 9.33, 3.58], [15.0, 10.49, 13.35], [3.86, 10.15, 13.6], [0.19, 3.71, 4.29], [8.28, 1.99, 13.8], [6.03, 3.64, 5.64], [12.67, 1.29, 13.72], [9.53, 10.22, 11.33], [10.49, 4.56, 13.7], [13.98, 1.62, 10.02], [13.35, 12.74, 3.3], [12.37, 13.27, 11.09], [7.12, 5.97, 8.01], [11.44, 9.72, 14.59], [7.02, 8.14, 4.5], [12.84, 3.96, 1.59], [2.06, 12.93, 11.67], [9.3, 8.97, 8.17], [7.65, 9.54, 14.1], [12.61, 7.21, 11.91], [10.22, 7.08, 5.59], [6.57, 8.45, 10.87], [12.41, 2.57, 6.4], [14.17, 9.48, 8.87], [0.58, 5.82, 9.87], [3.22, 8.17, 4.06], [4.72, 1.0, 10.9], [1.45, 1.47, 12.75]], "Te": [[6.45, 4.31, 11.43], [7.98, 13.96, 11.03], [10.25, 10.45, 4.32], [13.16, 1.05, 4.43], [3.11, 12.62, 5.83], [11.06, 4.6, 8.77], [12.85, 13.74, 0.94], [0.46, 7.69, 0.69], [2.96, 5.35, 6.71], [1.64, 11.49, 1.96], [2.02, 0.8, 2.58], [9.31, 11.75, 2.05], [7.64, 11.88, 6.01], [2.77, 9.07, 10.15], [9.23, 4.17, 2.84], [14.76, 4.63, 13.29], [6.77, 14.59, 1.46], [14.43, 13.76, 7.72], [2.76, 4.91, 1.93], [5.03, 9.1, 7.51], [9.84, 6.9, 1.61], [3.62, 3.61, 8.76], [4.6, 2.69, 14.79], [5.73, 12.37, 11.11], [12.58, 12.06, 6.59], [4.14, 13.07, 8.74], [1.77, 1.32, 6.8], [3.45, 6.42, 12.96]]}}, "density": {"method": "The volume that VASP's r²SCAN+rVV10 gave after the learned potential's quench.", "known_error": "It was about 4% under the measured density in 32 chalcogenide glasses and films.", "g_per_cm3": 5.38}, "thermal_conductivity": {"method": "Calculated by the harmonic theory of Allen and Feldman, in r²SCAN+rVV10 without spin, by our plane-wave PAW DFT code. That relaxed the cell's atoms again at its volume, to 0.003 eV/Å, and found its force constants by perturbation theory, at 300 eV and Γ. They were interpolated to 4×4×4 wavevectors, with the long-ranged forces of the Born charges. A mode's diffusivity sums its couplings to the others by the heat flux, and we gave that sum's delta function a Gaussian's standard deviation of 0.29 meV, which is four spacings of the lower half of the modes. The modes have Bose–Einstein statistics, and the structure is frozen at every temperature. Anharmonicity, the long free paths of sound waves, any electrons' heat and a film's interfaces are left out.", "known_error": "It usually reads low, and it failed its check on changes. For about 35 chalcogenide glasses and films at room temperature, it gave a median of about 0.75 of the measured value, and 0.6 to 1.15 for eight in ten. Most bulk selenides read about 0.7, as did Ge₂Sb₂Te₅, the best-measured film, while one laboratory's films and two Te-rich glasses mostly read high. It followed the changes among bulk Ge–Ga–Se glasses, but among like tellurides it did worse than assuming none. Other temperatures are unchecked, and many such glasses soften or crystallise below 600 K.", "at_300_k_w_per_m_k": 0.151, "along_x_y_and_z_at_300_k_w_per_m_k": [0.144, 0.162, 0.147], "by_temperature_w_per_m_k": {"100 K": 0.139, "150 K": 0.146, "200 K": 0.149, "250 K": 0.15, "300 K": 0.151, "400 K": 0.152, "500 K": 0.152, "600 K": 0.153}}, "notes_on_the_results": {"remarks": ["1 of the 6 melts showed Bragg peaks at first, and ended amorphous only when cooled again, faster.", "1 of the 6 melts ended with crystallites or stacked layers, and is left out."]}, "run_times": ["r²SCAN+rVV10 relaxation, perturbation theory with a field and Allen–Feldman sums in our DFT code (103 atoms): 3,453 s on 16 vCPUs (AMD EPYC)."]}